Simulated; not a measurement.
{"formula": "SrMg2(PO4)2", "space_group": "P-3", "property": "lattice thermal conductivity", "of": {"temperature_K": 300}, "method": {"name": "the phonons' Boltzmann equation with three-phonon, four-phonon and isotope scattering, and wave-like tunnelling between branches, on forces from r²SCAN", "program": "The DFT code, and phono3py 4.13, with our own scripts for the force constants, the four-phonon rates and the isotopes' scattering", "known_error": "In our test of r²SCAN near 300 K on 44 crystals that are bonded in three dimensions, it lay typically 13% above single crystals' measured values and 50% above polycrystals', and one in ten was off by a factor of 2. Our first tests had four-phonon rates from the quartic constants alone. With this record's method, on r²SCAN's or r²SCAN+rVV10's forces from the DFT code, 68 crystals' conductivities near 300 K lay a median of 12% above their measured values, and missed them by a factor of 1.3 on average. Most of those have no molecular ion."}, "notes": ["The crystal is taken as perfectly ordered, and any mixing of its elements on one kind of site, as in a solid solution, would usually lower the conductivity, and greatly if their masses differ widely.", "The conductivity is a mean over directions, for the perfect lattice as it is at 0 K, whether or not that survives to this temperature.", "The force constants were fitted to the forces in 108 randomly displaced supercells, with Born charges found by perturbation theory with r²SCAN.", "The strongest bonds set the cubic forces' share, which says little of a loosely held atom.", "The carriers' medians are weighted by the heat that each mode carries, and that of the free path needn't be the product of the other two. These medians follow whichever modes still carry the heat, so more scattering can raise them.", "Branches are counted from the lowest at each wavevector.", "The phonons' mesh has 567 wavevectors, and a listed mode's share of the heat is that of all its equivalent wavevectors together. The modes nearest Γ also stand for the longer waves that the mesh misses, so their shares, and those of the lowest frequencies, depend on the mesh.", "Tunnelling between branches is in the conductivity, and is left out of the shares of the heat and of the medians.", "An element's sites are numbered in the order in which the structure lists them.", "Wavevectors q are in the reciprocal axes of the conventional cell.", "The remaining notes are on the crystal's structure and ground state.", "The gap in r²SCAN is typically 20 to 30% too narrow, by our tests."], "structure": {"cell": {"a": 5.234, "c": 7.845}, "sites": [["Sr", "1a", 0, 0, 0], ["Mg", "2d", "1/3", "2/3", 0.3038], ["P", "2d", "1/3", "2/3", 0.7367], ["O", "2d", "1/3", "2/3", 0.5442], ["O", "6g", 0.0373, 0.4122, 0.8051]], "relaxed_in": "r²SCAN", "starting_structure": "a calculated one, made by putting other elements into a structure from the Materials Project or the Crystallography Open Database and relaxing it with the learned potential PET-OMat"}, "values": {"conductivity_W_per_m_K": 2.3, "conductivity_by_axis_W_per_m_K": {"a": 2.3, "b": 2.3, "c": 2.1}, "isotopically_pure_conductivity_W_per_m_K": 2.3, "conductivity_in_100_nm_grains_W_per_m_K": 2.0, "conductivity_by_axis_within_one_100_nm_grain_W_per_m_K": {"a": 2.1, "b": 2.1, "c": 1.8}, "frequency_below_which_heat_is_carried_in_100_nm_grains_cm-1": {"50%": 80, "90%": 258}, "percent_of_heat_by_the_lowest_three_branches_in_100_nm_grains": 53, "lattice_thermal_diffusivity_mm2_per_s": 1.2, "isochoric_heat_capacity_MJ_per_m3_K": 1.93, "heat_carriers": {"median_free_path_nm": 4.9, "median_speed_km_per_s": 2.6, "median_lifetime_ps": 2.0, "percent_of_heat_capacity_that_carries_half_the_heat": 3.3}, "frequency_below_which_heat_is_carried_cm-1": {"50%": 68, "90%": 222}, "percent_of_heat_by_frequency_cm-1": {"0 to 50": 32, "50 to 100": 32, "100 to 150": 15, "150 to 200": 8, "200 to 250": 4, "250 to 300": 2, "300 to 350": 1, "350 to 400": 1, "over 400": 5}, "percent_of_heat_by_branch": {"1": 22, "2": 23, "3": 13, "4": 5, "5": 4, "6": 4, "7 to 39": 29}, "modes_that_carry_the_most_heat": [{"branch": 2, "at": "q = (1/9, 0, 0)", "equivalent_wavevectors": 6, "frequency_cm-1": 27, "speed_km_per_s": 3.3, "lifetime_ps": 17, "percent_of_heat": 4.5}, {"branch": 1, "at": "q = (1/9, 0, 0)", "equivalent_wavevectors": 6, "frequency_cm-1": 25, "speed_km_per_s": 3.2, "lifetime_ps": 14, "percent_of_heat": 3.4}, {"branch": 3, "at": "q = (0, 0, 1/7)", "equivalent_wavevectors": 2, "frequency_cm-1": 38, "speed_km_per_s": 6.2, "lifetime_ps": 14, "percent_of_heat": 3.1}, {"branch": 2, "at": "q = (0, 1/9, 1/7)", "equivalent_wavevectors": 6, "frequency_cm-1": 35, "speed_km_per_s": 3.3, "lifetime_ps": 11, "percent_of_heat": 2.3}, {"branch": 3, "at": "q = (1/9, 0, 0)", "equivalent_wavevectors": 6, "frequency_cm-1": 51, "speed_km_per_s": 5.2, "lifetime_ps": 3.5, "percent_of_heat": 2.2}, {"branch": 1, "at": "q = (0, 1/9, 1/7)", "equivalent_wavevectors": 6, "frequency_cm-1": 33, "speed_km_per_s": 2.9, "lifetime_ps": 11, "percent_of_heat": 1.8}, {"branch": 3, "at": "q = (1/9, 0, 1/7)", "equivalent_wavevectors": 6, "frequency_cm-1": 64, "speed_km_per_s": 5.4, "lifetime_ps": 3.2, "percent_of_heat": 1.8}, {"branch": 3, "at": "q = (0, 1/9, 1/7)", "equivalent_wavevectors": 6, "frequency_cm-1": 61, "speed_km_per_s": 5.3, "lifetime_ps": 3.2, "percent_of_heat": 1.7}], "heat_capacity_weighted_anharmonic_linewidth_percent_of_frequency": 2.9, "cubic_forces_at_classical_thermal_displacements_percent_of_harmonic": 14, "four_phonon_percent_of_heat_carrying_phonons_scattering": 11, "tunnelling_percent_of_conductivity": 15}, "ground_state": {"method": "r²SCAN", "program": "dft", "energy_above_hull_meV_per_atom": 24, "magnetic_order": "none"}, "notes_on_the_results": {"notes": ["The isotopes' scattering is by Tamura's formula, with each atom's density of modes from our own sum over 25,641 wavevectors, in place of phono3py's widths.", "The four-phonon rates are our own sum of the golden rule. Beside the quartic constants, their amplitude has the cubic ones in second order, which cancel much of the quartic term where stiff bonds swing.", "Resonances, which the three-phonon rates already count, are subtracted from the four-phonon ones, and a rate that then falls below zero is set to zero.", "The conductivity would be 10% higher without four-phonon scattering, and unchanged in the relaxation-time approximation.", "Our own correction for the longest sound waves, which phono3py's mesh samples poorly, gives 9% of the conductivity.", "The grains' walls are taken to scatter every phonon. The conductivity in grains includes 0.34 W/(m K) of tunnelling, which was calculated again with the walls' scattering added to the modes' widths. The values by axis within one grain include tunnelling.", "Tunnelling isn't calculated again for the mean values without four-phonon scattering and with one isotope of each element, but is held at 0.33 W/(m K).", "By the fitted force constants, the lowest optical mode at Γ is 79 cm⁻¹, with 77% of its kinetic energy on O (39% on O1 and 37% on O2) and 16% on Sr; and the lowest mode of the waves that double the cell, at L, is 29 cm⁻¹, moving the atoms mostly perpendicular to c, with 43% of its kinetic energy on Sr, 34% on O (23% on O2 and 11% on O1), 11% on Mg and 11% on P. Under 40 cm⁻¹ the fit can be off by tens of cm⁻¹, and can hide a weak instability. A mode can be low because its atoms are heavy, so these shares needn't show which atom is held most loosely.", "A separate calculation of its harmonic spectrum, by frozen waves, found no imaginary mode at its own wavevectors."]}, "run_times": {"this_property": ["Drawing of randomly displaced supercells: 1 s on 4 vCPUs (Intel Xeon).", "r²SCAN single point, 66 runs: from 10 s (39 atoms, 6 k-points) to 21 s (65 atoms, 4 k-points) on 4 vCPUs (AMD EPYC), summing to 18 min.", "r²SCAN single point, 46 runs: from 6 s (65 atoms, 6 k-points) to 13 s (65 atoms, 2×2×2 k-mesh) on 16 vCPUs (AMD EPYC), summing to 7.1 min.", "r²SCAN DFPT permittivity and Born charges with their ground state (13 atoms, 48 k-points, further k-points of its own for the field's response): 9 s on 16 vCPUs (AMD EPYC).", "phono3py and our own script, phonon Boltzmann transport with three-phonon scattering and randomly sampled four-phonon processes, after a fit of force constants to given forces (13 atoms, 567 three-phonon q-points): 11 min on 16 vCPUs (AMD EPYC).", "Together these used 6.0 vCPU-hours."]}}